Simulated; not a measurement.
{"formula": "Ba2Y3Si2O8F5", "space_group": "Pba2", "property": "surface energy and band edges", "of": {"face": "(0 1 0)", "termination": "O, with Ba at 0.87 Å beneath it as cut"}, "method": {"name": "r²SCAN on a slab", "program": "dft"}, "notes": ["The cut isn't flat, but goes round some atoms.", "The cut breaks 13.3 Ba–O (2.71 to 3.04 Å), 4.4 Ba–F (2.95 Å) and 4.4 Y–O (2.22 Å) bonds per nm², for the two new faces together.", "The slab is bare and stoichiometric. A learned potential (PET-OMat) chose its cut and starting positions, from which r²SCAN relaxed it, with its middle held.", "The remaining notes are on the crystal's structure and ground state.", "The gap in r²SCAN is typically 20 to 30% too narrow, by our tests."], "caution": "Some of these results are doubtful; see the notes after them.", "structure": {"cell": {"a": 8.874, "b": 12.647, "c": 5.095}, "sites": [["Ba", "4c", 0.1414, 0.2945, 0], ["Y", "2a", 0, 0, 0.0042], ["Y", "4c", 0.1781, 0.5609, 0.444], ["Si", "4c", 0.0766, 0.8429, 0.4386], ["O", "4c", 0.0825, 0.8581, 0.7536], ["O", "4c", 0.0885, 0.1264, 0.3176], ["O", "4c", 0.1222, 0.7259, 0.3339], ["O", "4c", 0.1873, 0.9259, 0.2804], ["F", "2b", 0, 0.5, 0.1551], ["F", "4c", 0.0622, 0.4102, 0.6093], ["F", "4c", 0.2273, 0.0779, 0.8436]], "relaxed_in": "r²SCAN", "starting_structure": "a measured one from the Crystallography Open Database", "slab": {"atoms": 80, "thickness_A": 25.3, "surface_cell": {"a": 5.09, "b": 8.87, "gamma": 90.0}}}, "values": {"surface_energy_J_per_m2": null, "ionisation_energy_eV": null, "electron_affinity_eV": null}, "ground_state": {"method": "r²SCAN", "program": "dft", "energy_above_hull_meV_per_atom": 3, "magnetic_order": "none"}, "notes_on_the_results": {"notes": ["More than 3.5 Å below the face, neighbouring atoms move 0.6 Å against each other as the slab relaxes, so it may no longer be a piece of this crystal. So its figures are unreliable, and none is given as a value."], "on_the_method": {"known_error": "None applies, since it gives no value."}}, "run_times": {"this_property": ["The learned potential PET-OMat, first guess at the structure, which DFT may not use (40 atoms): 8 s on 4 vCPUs (AMD EPYC).", "The learned potential PET-OMat, screening and relaxations of candidate slabs, 5 runs: from 11 s (at most 128 atoms) to 18 min (at most 128 atoms, 12 faces) on 16 vCPUs (AMD EPYC), summing to 31 min.", "r²SCAN relaxation in a fixed cell, 4 runs (8 k-points, cell with vacuum): from 40 s (40 atoms, 9 steps) to 1.9 min (120 atoms, 8 steps) on 16 vCPUs (AMD EPYC), summing to 4.9 min.", "r²SCAN single point, 11 runs: from 17 s (80 atoms, 3 k-points, cell with vacuum) to 9.6 min (120 atoms, 44 k-points, cell with vacuum) on 16 vCPUs (AMD EPYC), summing to 29 min.", "r²SCAN single point, 3 runs (40 atoms): from 34 s (24 k-points) to 46 s (32 k-points) on 4 vCPUs (AMD EPYC), summing to 2.0 min.", "r²SCAN single point (240 atoms, 21 k-points, cell with vacuum): 9.0 min on 32 vCPUs (AMD EPYC).", "r²SCAN single point with band energies, 2 runs (cell with vacuum): 1.9 min (80 atoms, 12 k-points, bands at 29 k-points) and 3.3 min (120 atoms, 8 k-points, bands at 22 k-points) on 16 vCPUs (AMD EPYC).", "r²SCAN single point with band energies, 2 runs (40 atoms, bands at 1 k-point): 35 s (16 k-points) and 38 s (18 k-points) on 4 vCPUs (AMD EPYC).", "HSE06 single point with band energies (40 atoms, 18 k-points, bands at 3 k-points): 61 s on 32 vCPUs (AMD EPYC).", "HSE06 single point (80 atoms, 3 k-points, cell with vacuum): 85 s on 16 vCPUs (AMD EPYC).", "Together these used 25 vCPU-hours.", "These runs were for 4 cuts of its faces together."]}}